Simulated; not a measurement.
{"formula": "Au8ZnAl2", "space_group": "C2/m", "property": "plasma frequency and Fermi velocity", "method": {"name": "r²SCAN", "program": "The DFT code and BoltzTraP2 26.3.1", "known_error": "In our tests on 28 metals, its plasma frequencies missed the measured ones by 13% in the median and were mostly too high, most of all in the magnets Fe and FeSn, at 1.7 and 2.6 times the measured."}, "notes": ["BoltzTraP2 interpolated the bands from 2430 irreducible k-points. The sums over the Fermi surface are at 300 K, without spin–orbit coupling. The plasma frequency is Drude's, unscreened. All electrons are taken to have one mean free path λ, which isn't calculated. Correlations that make electrons heavier are left out."], "caution": "The crystal's structure or ground state is in some doubt; see the notes after the results.", "values": {"plasma_frequency_eV": 5.82, "rms_fermi_velocity_1e5_m_per_s": 10.8, "resistivity_times_mean_free_path_1e-16_ohm_m2": 16.2, "lowest_plasma_frequency_eV": 5.55, "highest_plasma_frequency_eV": 6.03, "resistivity_times_mean_free_path_along_best_axis_1e-16_ohm_m2": 14.9, "resistivity_times_mean_free_path_along_worst_axis_1e-16_ohm_m2": 18.0}, "structure": {"cell": {"a": 17.395, "b": 3.352, "c": 6.935, "beta": 109.09}, "sites": [["Au", "4i", 0.0842, 0, 0.4343], ["Au", "4i", 0.1747, 0, 0.9905], ["Au", "4i", 0.3019, 0, 0.6684], ["Au", "4i", 0.4549, 0, 0.237], ["Zn", "2a", 0, 0, 0], ["Al", "4i", 0.3141, 0, 0.3018]], "relaxed_in": "r²SCAN", "starting_structure": "a calculated one from the Alexandria database"}, "ground_state": {"method": "r²SCAN", "program": "dft", "energy_above_hull_meV_per_atom": 42, "magnetic_order": "none"}, "notes_on_the_results": {"notes": ["The plasma frequency is 6.03 eV along b, 5.87 at 20° from a and 5.55 at 20° from the normal to the ab plane, with a root mean square of 5.82. On their own k-mesh, these sums have 0.19 states per eV and atom at the Fermi level.", "The resistivity times λ is 14.9 × 10⁻¹⁶ Ω m² along b, 16.0 at 16° from [10−1] and 18.0 at 32° from [101], with a harmonic mean of 16.2.", "The remaining notes are on the crystal's structure and ground state.", "Started from a learned potential's guess instead, DFT relaxes the crystal into another form, with space group C2/m and 16.81 Å³ per atom, which is 24 meV per atom lower.", "Another structure of this formula, one from Alexandria in space group P-1, lies 33 meV per atom below the crystal."]}, "run_times": {"this_property": ["r²SCAN single point with band energies, 9 runs (11 atoms, 240 k-points): from 8 s (bands at 112 k-points) to 40 s (bands at 810 k-points) on 16 vCPUs, summing to 2.9 min.", "BoltzTraP2, band interpolation and Boltzmann transport, 4 runs (11 atoms, 5 bands): from 13 s (112 irreducible k-points) to 50 s (2,430 irreducible k-points) on 4 vCPUs (AMD EPYC), summing to 96 s.", "Together these used 53 vCPU-minutes."]}}